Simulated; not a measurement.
{"formula": "PbVTeO6", "space_group": "P-31c", "property": "band gap", "method": {"name": "HSE06, without phonons or spin–orbit coupling, but for the values that name the coupling", "program": "dft", "known_error": "In our tests on seven magnetic oxides of Ti or V, HSE06's gap was 0.9 to 2.2 eV wider than the measured one."}, "notes": ["Whether the gap is direct is judged in the zone of the magnetic cell, which is twice as large as the crystal's primitive cell and folds its bands.", "Excitations within a partly filled d shell can absorb light far below this gap.", "That is with the moments along c, and is only an estimate, since a magnet's band edges may be other states in the two methods.", "The remaining notes are on the crystal's structure and ground state.", "r²SCAN can choose the wrong magnetic order, or give one to a crystal that really has none."], "caution": "The crystal's structure or ground state is in some doubt; see the notes after the results.", "structure": {"cell": {"a": 5.185, "c": 10.691}, "sites": [["Pb", "2b", 0, 0, 0], ["V", "2c", "1/3", "2/3", 0.25], ["Te", "2d", "2/3", "1/3", 0.25], ["O", "12i", -0.0002, 0.3899, 0.6486]], "relaxed_in": "r²SCAN", "starting_structure": "a calculated one from the Alexandria database"}, "values": {"band_gap_eV": 2.85, "gap_type": "direct", "least_direct_gap_eV": 2.85, "band_gap_with_spin_orbit_eV": 2.84, "sizes_of_the_largest_moments_within_atomic_spheres_μB": {"V": 0.8}}, "ground_state": {"method": "r²SCAN", "program": "dft", "energy_above_hull_meV_per_atom": 27, "band_gap_eV": 0.84, "band_gap_with_spin_orbit_eV": 0.83, "magnetic_order": "antiferromagnetic"}, "notes_on_the_results": {"notes": ["The gap with spin–orbit coupling is HSE06's, less the 0.01 eV that the coupling takes from the gap in r²SCAN on this structure.", "The coupling changes the ground state's gap by at most a third, and on average narrows its direct gaps by under a third of the least one, so the bands are taken not to be inverted by it.", "The remaining notes are on the crystal's structure and ground state.", "The ground state's band edges weren't searched for again with spin–orbit coupling, so its gap with that may be too wide."]}, "run_times": {"this_property": ["HSE06 single point with band energies (36 atoms, 16 k-points, bands at 6 k-points, spin-polarised): 72 s on 16 vCPUs (AMD EPYC)."]}}